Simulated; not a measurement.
{"formula": "ZrCrCo", "space_group": "Amm2", "property": "magnetic moments under pressure", "method": {"name": "r²SCAN, from cells of slightly less and more volume with the shape and atoms relaxed, at 0 K", "program": "dft", "known_error": "In our tests of r²SCAN on three strongly magnetic metals, the net moment's fall with pressure was within 12% of the measured one in two of them, but three times too small in YFe₂, and in 29 crystals whose d ln m/d ln V was 1 or more, another meta-GGA found no magnetic order in half, and typically differed by a factor of two in the rest."}, "notes": ["r²SCAN can give V, Cr or Mn moments that are too large, or that the real metal lacks, and may then make it far too soft. In one test, on ten metals in which a third or more of the atoms were of those elements and had at least 1 μB, three bulk moduli were 24 to 43% below the measured ones, and the rest within 18%.", "The remaining notes are on the crystal's structure and ground state.", "r²SCAN puts the magnetic metals Cr, Fe and Co too low in energy beside many of their compounds, so one that has been made can seem unstable, most of all where that element is among its competing phases.", "r²SCAN can give a metal moments that are too large, or that the real one lacks, and can choose the wrong order."], "caution": "The crystal's structure or ground state is in some doubt; see the notes after the results.", "values": {"log_moment_slope_with_log_volume": 2.7, "hydrostatic_bulk_modulus_GPa": 105}, "structure": {"cell": {"a": 8.249, "b": 4.915, "c": 8.991}, "sites": [["Zr", "4c", 0.194, 0, 0], ["Zr", "4c", 0.3161, 0, 0.3288], ["Cr", "2a", 0, 0, 0.4966], ["Cr", "2b", 0.5, 0, 0.8278], ["Cr", "4d", 0, 0.2459, 0.2465], ["Co", "4c", 0.2545, 0, 0.6612], ["Co", "4e", 0.5, 0.2487, 0.0797]], "relaxed_in": "r²SCAN", "starting_structure": "a calculated one from the Materials Project"}, "ground_state": {"method": "r²SCAN", "program": "dft", "energy_above_hull_meV_per_atom": 178, "magnetic_order": "ferrimagnetic"}, "notes_on_the_results": {"notes": ["With 2% less and more volume (steps of 0.02 in ln V), and the shape and atoms relaxed, in the same magnetic order, the pressure changes by +2.09 and −2.10 GPa, which is a bulk modulus of 105 GPa. Each 1% of volume changes a by 0.17%, b by 0.33% and c by 0.51%.", "The integral of the spin density's size, which is 1.60 μB per atom, changes by −5.82% when squeezed and by +4.99% when stretched, so d ln m/d ln V is 2.70. The net moment changes by −0.073 and +0.052 μB per formula unit.", "The remaining notes are on the crystal's structure and ground state.", "A non-collinear magnetic order, of which none was calculated, is likely to be lower.", "In its magnetic order, a distortion strains the crystal by up to 2.1% and shifts atoms by up to 0.05 Å, which is averaged out in the structure that is given."]}, "run_times": {"this_property": ["r²SCAN relaxation in a fixed cell, 9 runs (12 atoms, 480 k-points, spin-polarised): from 97 s to 6.8 min (both of those: 5 steps) on 16 vCPUs, summing to 34 min."]}}